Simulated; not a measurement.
{"formula": "La4Rh4O11", "space_group": "Pm", "property": "magnetic ground state among collinear orders", "method": {"name": "r²SCAN", "program": "dft", "known_error": "On insulators without a U in our tests, it told rightly whether a magnet has a net moment or is an antiferromagnet in 124 of 135, missed measured ordered moments by 0.4 μB on average, and gave an order to 9 of 22 that really have none. Its competing phases and elements may have used any of our builds. Put on one zero, their energies agreed within 0.13 meV per atom in nine of ten, but about one magnetic run in fifty ended in another state."}, "caution": "Some of these results are doubtful; see the notes after them.", "structure": {"cell": {"a": 5.487, "b": 7.77, "c": 5.782, "beta": 90.21}, "sites": [["La", "1a", 0, 0, 0], ["La", "1a", 0.4714, 0, 0.5058], ["La", "1b", 0.4886, 0.5, 0.6335], ["La", "1b", 0.9536, 0.5, 0.1336], ["Rh", "2c", 0.4788, 0.2528, 0.0682], ["Rh", "2c", 0.9835, 0.27, 0.5689], ["O", "1a", 0.5805, 0, 0.0922], ["O", "1a", 0.9009, 0, 0.5873], ["O", "1b", 0.3724, 0.5, 0.045], ["O", "2c", 0.1744, 0.2097, 0.2678], ["O", "2c", 0.2871, 0.2079, 0.7674], ["O", "2c", 0.6696, 0.3021, 0.3718], ["O", "2c", 0.7833, 0.3051, 0.8653]], "relaxed_in": "r²SCAN", "starting_structure": "a calculated one from the Open Quantum Materials Database"}, "values": {"magnetic_order": "none", "kind_of_order_is_decided_in_this_method": true, "net_moment_μB_per_formula_unit": 0.0}, "ground_state": {"method": "r²SCAN", "program": "dft", "energy_above_hull_meV_per_atom": 94}, "notes_on_the_results": {"notes": ["No moments survive from a start with parallel spins.", "In r²SCAN, a gap as narrow as this crystal's is often half the real one, or less."]}}